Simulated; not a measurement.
{"formula": "Cs3Au2Br", "space_group": "P4/mmm", "property": "Mössbauer parameters", "of": {"nucleus": "197Au"}, "method": {"name": "r²SCAN", "program": "dft", "known_error": "Those of linear gold(I) were 11 to 38% too small, and those of square-planar gold(III) up to 1.9 mm/s off, most of all where the measured one is near zero."}, "notes": ["Spin–orbit coupling is left out, which can move the gradients at and beside Au. In our tests it moved some heavy elements' by next to nothing, and Bi's in Bi₂Se₃ by over half.", "The line was fitted to shifts from −1.47 to +2.45 mm/s, so one outside that range may be further off.", "The remaining notes are on the crystal's structure and ground state.", "In an intermetallic compound, boride, carbide or silicide of a transition metal, the gap in r²SCAN can be too wide as well as too narrow."], "structure": {"cell": {"a": 4.289, "c": 12.927}, "sites": [["Cs", "1a", 0, 0, 0], ["Cs", "2g", 0, 0, 0.3334], ["Au", "2h", 0.5, 0.5, 0.1635], ["Br", "1d", 0.5, 0.5, 0.5]], "relaxed_in": "r²SCAN", "starting_structure": "a calculated one from the Alexandria database"}, "values": {"sites": {"Au": {"isomer_shift_mm_per_s": null, "quadrupole_splitting_mm_per_s": 0.02, "Vzz_1e21_V_per_m2": 0.189, "asymmetry": 0, "Vzz_axis": "along c"}}}, "ground_state": {"method": "r²SCAN", "program": "dft", "energy_above_hull_meV_per_atom": 8, "magnetic_order": "none"}, "notes_on_the_results": {"notes": ["The parameters are for atoms at rest. Velocities are for the γ ray of 77.3 keV. The splitting has the sign of eQVzz, for the ground level's tabulated quadrupole moment Q of +547 mb (Stone, IAEA, INDC(NDS)-0833, 2021).", "At Au the isomer shift comes out as +8.39 mm/s.", "By Löwdin's projections in the DFT code, Au's d orbitals hold 9.83 electrons, and dxy + dx²−y² − (dxz + dyz)/2 − dz² is 0.00, with z along the axis of Vzz. These counts move charge from anions to cations, so they compare only between sites with like neighbours, and to about 0.03 electron. A positive imbalance makes Vzz more positive, but uneven p orbitals, which aren't counted, often outweigh it.", "The isomer shift is against a source in Pt, from the density at the nucleus by a straight line that is fitted to the measured shifts of 12 sites. It misses those by nearly a fifth of their range, so the shift isn't given as a value."]}, "run_times": {"this_property": ["r²SCAN single point with electric field gradients (6 atoms, 144 k-points): 11 s on 4 vCPUs (Intel Xeon).", "r²SCAN single point (6 atoms, 144 k-points): 16 s on 4 vCPUs (Intel Xeon).", "Together these used 1.8 vCPU-minutes."]}}